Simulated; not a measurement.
{"molecule": "SiHClBr", "what": "The cross section and rate for the ionisation of bromochlorosilyl radical by electrons, with its polarisability, in the gas", "formula": "HBrClSi", "about": "Each species is calculated as one molecule in vacuum, in its lowest form found. Molecules are chosen to fill series, and some have never been made.", "series": ["The ions of SiClBrX, in the gas", "The ions of SiHBrX, in the gas", "The ions of SiHClX, in the gas", "The ions of SiHₙClBr, in the gas", "The ions of SiHClₙBr, in the gas", "The ions of SiHClBrₙ, in the gas"], "method": {"structure": "The lowest form found of the neutral, a doublet, from starts that the learned potential OrbMol-v2 proposed. It was relaxed in ωB97X-D3(BJ), in PySCF.", "cross_section": "The binary-encounter-Bethe (BEB) model of Kim and Rudd (Phys. Rev. A 50, 3954), a formula with no fitted constant, on the binding and kinetic energies of Hartree–Fock orbitals from PySCF 2.15.1. Those are in def2-TZVP. The level with the largest share (93%) of the orbital that ωB97X-D3(BJ)'s ion lacks is moved to ωB97M-V's vertical ionisation energy, as is any that lies above that, and the others keep Hartree–Fock's energies, which are often too deep. The rates depend strongly on those levels, so they're rougher than the peak. It's the total over all the ions that a collision gives, but leaves out excitation followed by autoionisation. Orbitals of like energies are listed together. Atoms beyond Ne have that basis uncontracted, and SBKJC core potentials, after Huo and Kim (Chem. Phys. Lett. 319, 576). Ionisation from those cores is left out.", "on_G₀W₀'s_levels": "The same sum, on ωB97X-D3(BJ)'s orbitals in that basis, with their binding energies from PySCF's G₀W₀ (density-fitted, by analytic continuation), and with no level moved. Each estimates a band of the photoelectron spectrum, without spin–orbit coupling, though beyond about 20 eV a real band often breaks up into satellites. Levels that DFT puts deeper than 40 eV only keep DFT's energies, and are marked so. A level's make-up is Löwdin's, in the free atoms' orbitals. Each spin has levels of its own, which only roughly stand for the ion's multiplets.", "dipole_and_polarisability": "ωB97M-V without its VV10 term, in PySCF, with all electrons in x2c-TZVPPall and diffuse functions. The polarisability is the electronic part alone, from the dipole in small static fields."}, "checks_against_measurements": ["On 13 measured peak cross sections of main-group molecules (etchants, CO2 and halides of Si, Ga, Ge and Sn), BEB on Hartree–Fock's levels is off by a mean of 1.54 Å² (20.6%), and it misses the limits that were set beforehand (20% in values, 50% in their differences, and 85% of those with the right sign). Its mean signed error is -9.8%, and its largest is 3.71 Å². Its differences between related molecules are 38% off, and 10 of the 11 that are clearly not zero have the right sign. On those 13, BEB on G₀W₀'s levels is off by 22.7%, and misses the limits too. On 7 more (alcohols, oxides of nitrogen and C2H2), which are too few to judge, the two are off by 12.5% and 20.6%, or 16.1% and 19.5% with a rough value for SiMe4.", "The rates, and the cross sections away from the peak, aren't checked.", "On 240 measured photoelectron bands up to 20 eV, of 50 small closed-shell molecules with no metal (matched in order), G₀W₀ is off by a mean of 0.24 eV (1.6%) and at most 1.0 eV, which passes the limit of 3% that was set beforehand. On 58 measured first bands of closed shells, many with heavy atoms, G₀W₀ is off by a mean of 0.15 eV (1.3%) and at most 0.5 eV, which passes the limit of 3% that was set beforehand. Radicals' aren't checked.", "On 16 measured polarisabilities (of hydrides, halides, three metallocenes and OsO4), ωB97M-V is off by a mean of 0.31 Å³ (3.6%), which passes the limit of 6% that was set beforehand, as do its trends. It had no case like this one, so this counts as unchecked."], "vertical_ionisation_energy_eV": {"ωB97M-V": 8.69, "PBE0-D3(BJ)": 8.84, "r²SCAN-D4": 8.83, "B2GP-PLYP-D3(BJ)": 8.76, "CCSD(T)": 8.76}, "Hartree–Fock_orbitals_[binding_eV,kinetic_eV,electrons]": [[9.7, 17.6, 1, "moved to the ionisation energy"], [11.8, 18.6, 3], [12.2, 18.8, 1], [12.6, 21.7, 1], [12.9, 21.9, 1], [13.4, 21.1, 1], [14.0, 19.5, 1], [14.3, 19.2, 1], [14.7, 18.7, 2], [15.2, 18.6, 1], [18.5, 13.8, 1], [19.6, 12.8, 1], [28.6, 13.1, 2], [30.4, 13.6, 2]], "BEB_cross_section_Å²": {"10 eV": 0.171, "12 eV": 0.46, "15 eV": 1.79, "20 eV": 4.48, "30 eV": 7.84, "50 eV": 10.2, "70 eV": 10.4, "100 eV": 9.75, "200 eV": 7.32, "500 eV": 4.1, "1000 eV": 2.44}, "its_peak": {"eV": 64, "Å²": 10.4}, "BEB_rate_coefficient_for_Maxwellian_electrons_m³_per_s": {"kT = 2 eV": {"value": 3.3e-16, "with_the_methods'_highest_and_lowest_ionisation_energies": [3.1e-16, 3.3e-16]}, "kT = 3 eV": {"value": 2.5e-15, "with_the_methods'_highest_and_lowest_ionisation_energies": [2.4e-15, 2.5e-15]}, "kT = 5 eV": {"value": 1.6e-14, "with_the_methods'_highest_and_lowest_ionisation_energies": [1.6e-14, 1.6e-14]}, "kT = 10 eV": {"value": 7.9e-14, "with_the_methods'_highest_and_lowest_ionisation_energies": [7.9e-14, 7.9e-14]}}, "on_G₀W₀'s_levels": {"G₀W₀_levels_[binding_eV,kinetic_eV,electrons,make-up]": [[9.1, 17.5, 1, "43% Si 3p"], [11.3, 19.1, 3, "84% Br 4p"], [11.7, 19.2, 1, "73% Br 4p"], [12.2, 22.1, 2, "66% Cl 3p"], [12.8, 20.4, 1, "76% Cl 3p"], [13.2, 19.3, 1, "67% Cl 3p"], [13.8, 18.6, 2, "43% Br 4p, 31% Cl 3p"], [14.1, 18.7, 1, "48% Cl 3p, 22% Si 3p"], [14.4, 18.7, 1, "48% Cl 3p, 23% Si 3p"], [17.4, 13.6, 1, "34% Si 3s, 21% Cl 3p"], [17.9, 13.0, 1, "40% Si 3s"], [24.6, 13.5, 2, "77% Br 4s"], [25.9, 13.4, 2, "74% Cl 3s"]], "BEB_cross_section_Å²": {"10 eV": 0.111, "12 eV": 0.487, "15 eV": 2.14, "20 eV": 5.08, "30 eV": 8.72, "50 eV": 11.1, "70 eV": 11.3, "100 eV": 10.5, "200 eV": 7.85, "500 eV": 4.37, "1000 eV": 2.59}, "its_peak": {"eV": 62, "Å²": 11.3}, "BEB_rate_coefficient_for_Maxwellian_electrons_m³_per_s": {"kT = 2 eV": 3.4e-16, "kT = 3 eV": 2.8e-15, "kT = 5 eV": 1.8e-14, "kT = 10 eV": 8.8e-14}, "agreement": "Its first level, at 9.06 eV, is 4% above ωB97M-V's vertical ionisation energy without its spin–orbit shift. Its peak is 9% above that on Hartree–Fock's levels, and its rate at kT = 3 eV is 10% above theirs."}, "in_ωB97M-V": {"dipole_moment_D": 1.01, "mean_polarisability_Å³": 9.72}, "atoms_in_ωB97X-D3(BJ)_Å": "Si 0.000 0.000 0.000; H -0.954 0.713 0.886; Cl -0.081 0.877 -1.846; Br 2.023 0.215 0.850", "run_times": ["ωB97X-D3(BJ) relaxations of a neutral species, with its vibrations, and its single points in four functionals and with spin–orbit coupling, and its ions at that structure, its Hartree–Fock orbitals and its dipole in small fields, in PySCF (4 atoms): 210 s on 4 vCPUs (AMD EPYC).", "ωB97X-D3(BJ) single points of a neutral and its cation, with the neutral's Hartree–Fock orbitals and G0W0 levels, in PySCF (4 atoms): 42 s on 4 vCPUs (Intel Xeon)."]}